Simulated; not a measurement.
{"formula": "PbWO4", "space_group": "I4_1/a", "property": "the electronic and static permittivities, Born charges and optical vibrations at Γ", "method": {"name": "the dielectric response, starting from the crystal as relaxed in PBEsol", "program": "our DFT code", "run_in": "PBEsol", "as_run": ["Our DFT code calculated the response to a field and the vibrations at Γ by perturbation theory in PBEsol, for the relaxed crystal."], "by_quantity": ["birefringence: PBEsol, of the electrons alone, at long wavelengths; in size", "refractive index: PBEsol, of the electrons alone, at long wavelengths"], "in_general": "Perturbation theory gives the electronic permittivity and, except in most magnets, the Born charges. Where it can't take the ground state's functional, another stands in. Harmonic vibrations give the ions' part. Against measurements, r²SCAN's electronic permittivity was typically 5% off (HSE06's 2%), at worst 31% high or 66% low, and the top frequency 3%. Across 120 crystals, r²SCAN's static permittivity was typically 4% off below 20, and 21% above. Our DFT code gives the electrons' response and force constants. A repeat uses VASP. Our own scripts take slopes where runs give only forces or Berry phases, impose symmetry and sum rules, find the modes, and apply Gonze and Lee's formulas."}, "notes": ["Our DFT code calculated the response to a field and the vibrations at Γ by perturbation theory in PBEsol, for the relaxed crystal."], "values": {"electronic_permittivity": 5.05, "static_permittivity": 22.8, "refractive_index": 2.248, "birefringence": 0.071, "lowest_optical_vibration_at_Γ_in_cm⁻¹": 53, "highest_vibration_at_Γ_without_the_longitudinal_shift_in_cm⁻¹": 899, "highest_vibration_at_Γ_with_the_longitudinal_shift_in_cm⁻¹": 899}, "structure": {"origin_choice": 2, "cell": {"a": 5.458, "c": 11.936}, "sites": [["Pb", "4a", 0, 0.25, 0.125], ["W", "4b", 0, 0.25, 0.625], ["O", "16f", 0.1443, 0.018, 0.7081]], "relaxed_in": "PBEsol", "starting_structure": "a measured one from the Crystallography Open Database"}, "notes_on_the_results": {"notes": ["Electronic permittivity ε∞, with the ions held: 5.16 in the plane of a and b and 4.84 along c, with a mean of 5.05. Well below the gap and above the vibrations, the mean gives a refractive index of 2.248, and the birefringence is 0.071, with the lower index for a field along c.", "Born charges in e, as means over directions: Pb +3.89, W +4.80, O −2.17 (principal values −4.03, −1.58 and −0.91).", "Static permittivity, with the ions free and the cell held: 22.0 in the plane of a and b and 24.3 along c, with a mean of 22.8. Of the 17.7 that the ions add to the mean, 8.63 comes from the vibration at 81 cm⁻¹ (kinetic energy 46% Pb, 33% W and 21% O) and 5.33 from that at 66 cm⁻¹ (54% Pb and 36% W). The polar vibrations' mean frequency, weighted by what each adds and taken over inverse squares, is 82 cm⁻¹.", "Optical vibrations at Γ, without the longitudinal shift, run from 53 to 899 cm⁻¹, and number 33. The lowest one's kinetic energy is 81% W and 16% O, and the highest one's 100% O. With the field that a long polar wave brings, the polar vibrations reach 867 cm⁻¹ at most, so the highest frequency is still the 899 of one that isn't polar."]}, "run_times": {"this_calculation": ["Our DFT code, PBEsol DFPT Γ-point phonons, permittivity and Born charges with their ground state (12 atoms, 75 k-points, 144-point k-mesh for the field's response in a reduced basis): 2.2 min on 16 vCPUs (Intel Xeon)."]}}